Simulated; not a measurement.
{"formula": "VWO4", "space_group": "I4_1md", "property": "quasiparticle band gap", "method": {"name": "G₀W₀ from HSE06, without phonons or spin–orbit coupling", "program": "VASP 6.6.1", "known_error": "In our tests on 15 magnetic insulators of 3d metals, G₀W₀ from HSE06 was within 0.45 eV of the measured gap, mostly an optical one, in five of divalent manganese, and 0.8 to 1.8 eV too wide in the others, but in one more, which r²SCAN leaves nearly without a gap, it was 1.1 eV too narrow."}, "notes": ["VASP gives the quasiparticle levels, in the ground state's magnetic order, and our own scripts extrapolate them in k-points and basis and interpolate them between k-points.", "Coordinates of k are in the reciprocal axes of the conventional cell.", "The remaining notes are on the crystal's structure and ground state.", "The gap in r²SCAN+U may be too narrow, but a U on Mo or W can also open a gap in a crystal that is really a metal.", "The magnetic orders were compared without spin–orbit coupling, which is strong on W, and can change which is lowest.", "r²SCAN+U can choose the wrong magnetic order, or give one to a crystal that really has none."], "caution": "Some of these results are doubtful; see the notes after them.", "values": {"band_gap_eV": 1.33, "gap_type": "direct, or nearly so", "valence_top_at": "zone-boundary point k = (0.5, 0, 0.5)", "conduction_bottom_at": "zone-boundary point k = (0.5, 0, 0.5)", "least_direct_gap_eV": 1.33, "numerical_error_eV": 0.13, "band_gap_with_spin_orbit_eV": null, "band_gap_in_HSE06_eV": 0.91, "distance_between_the_two_spins'_valence_tops_eV": 2.52, "distance_between_the_two_spins'_conduction_bottoms_eV": 0.51, "quasiparticle_weight_at_valence_top": 0.78, "quasiparticle_weight_at_conduction_bottom": 0.78}, "structure": {"cell": {"a": 6.457, "c": 6.288}, "sites": [["V", "4a", 0, 0, 0], ["W", "4a", 0, 0, 0.4857], ["O", "8b", 0, 0.2037, 0.7487], ["O", "8b", 0, 0.194, 0.2487]], "relaxed_in": "r²SCAN+U (U = 1 eV on V and 3 eV on W)", "starting_structure": "a calculated one from the Alexandria database"}, "ground_state": {"method": "r²SCAN+U", "program": "our DFT code", "energy_above_hull_meV_per_atom": 22, "band_gap_eV": 0.56, "band_gap_with_spin_orbit_eV": 0.59, "magnetic_order": "ferromagnetic"}, "notes_on_the_results": {"notes": ["The d orbitals of V and W are filled as in the ground state, but neither HSE06 nor G₀W₀ has a U.", "Both edges belong to the majority spin.", "Other k-points, in another valley or along a flat band, lie so near an edge in energy that whether the gap is direct is too close to tell.", "The valence top of the majority spin lies 2.52 eV above the other spin's, and the conduction bottom of the majority spin lies 0.51 eV below the other spin's. The two bottoms lie 0.89 eV apart in r²SCAN+U and 0.63 eV apart in HSE06.", "By their charge within the atoms' spheres, the states at the top are 55% W d and 24% O p, and those at the bottom 52% W d and 20% V d. Those at the other spin's bottom are 63% W d. In these runs HSE06's own gap is 0.91 eV. The electrons' permittivity ε∞, in the RPA on HSE06's orbitals, is 5.2 on the finest mesh. The quasiparticles' weights Z are 0.78 at the top and 0.78 at the bottom.", "Convergence: meshes of 4 and 8 k-points, with the screening and the empty bands cut off at 100 eV, put the two edge states 1.18 eV apart. Extrapolating the mesh changes that by −0.02 eV, and extrapolating the basis by +0.17 eV. These steps are numerical, and only their sum is G₀W₀'s gap. The basis's effect was found by G₀W₀ from r²SCAN+U on a coarse mesh, with cutoffs of up to 400 eV, and carried to these states by a fit on their orbitals. The gap's numerical error is about ±0.13 eV, mostly from the basis. The error of the conduction bottoms' distance is about ±0.13 eV.", "With spin–orbit coupling and the spins along c, the gap is 1.33 eV and the two spins' conduction bottoms lie 0.51 eV apart. The shifts are those of like states in self-consistent r²SCAN+U, at the edges' k-points and others near them in energy. That run has a U of 4 eV, starts from the collinear filling of the d orbitals, and tries no other. These values with the coupling are unsure, since on W the coupling may be strong enough to reorder a shell or to bring another level to the gap, which such shifts would miss.", "The basis's effect was found from orbitals whose gap on the coarse mesh is 2.3 eV, far from HSE06's. In our tests on three fluorides of Cu and Cr with such a difference, that effect was wrong by up to 0.6 eV, in either direction. The numerical error allows only 0.1 eV for this. Spin–orbit coupling on W could move the gap by tenths of an eV or more, either way.", "HSE06 can hold up moments and open a false gap in a compound of a 4d or 5d metal that is really a metal, as many ruthenates and molybdates are.", "The remaining notes are on the crystal's structure and ground state.", "The crystal lies 22 meV per atom above another structure of this formula, one built by analogy with a form of CrWO₄, in space group Cmmm.", "The gap depends on the magnetic order: on the k-points of the final runs in r²SCAN+U, an order with opposed spins at +3.9 meV per V or W atom has a gap about 0.5 eV wider than the given order's."]}, "run_times": {"this_property": ["VASP, G₀W₀@HSE06 quasiparticle energies with ground states in r²SCAN+U and HSE06, 2 runs (12 atoms, 352 bands, 100 eV screening cutoff, spin-polarised): 8.8 min (4 k-points) and 16 min (2×2×2 k-mesh) on 16 vCPUs.", "VASP, G₀W₀@r²SCAN+U quasiparticle energies with their ground state, 2 runs (12 atoms, 2 k-points, spin-polarised): 2.0 min (352 bands, 100 eV screening cutoff) and 6.0 min (1,296 bands, 260 eV screening cutoff) on 16 vCPUs.", "VASP, G₀W₀@r²SCAN+U quasiparticle energies with their ground state (12 atoms, 2 k-points, 2,432 bands, 400 eV screening cutoff, spin-polarised): 26 min on 32 vCPUs (AMD EPYC).", "VASP, r²SCAN+U band energies with and without spin–orbit coupling, including their ground state (12 atoms, 2 k-points, spin-polarised): 4.6 min on 16 vCPUs (Intel Xeon).", "Together these used 24 vCPU-hours."]}}